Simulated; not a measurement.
{"formula": "Na4Pu3HfTe8", "space_group": "R-3m", "property": "magnetic ground state among collinear orders", "method": {"name": "r²SCAN+rVV10", "program": "dft", "known_error": "On compounds of Ce, Yb and the actinides in our tests, it told rightly whether a magnet has a net moment or is an antiferromagnet in 29 of 41, and gave moments to 30 of 43 that have no magnetic order."}, "notes": ["The moments are spins alone, and a site's is that within a sphere whose radius is about 0.4 of its atom's shortest bond.", "A label such as Te1 counts that element's sites, in the structure's order.", "The values with spin–orbit coupling rest on a further run, with no atom moved and the spins started along c. All the others leave it out. A small change in an actinide's spin doesn't show that the coupling matters little.", "The polarisation is averaged over about 0.1 eV.", "A partly filled 5f shell has several states in r²SCAN, and a calculation can end in one that is up to 0.1 eV per atom above the lowest, with another gap and another ranking of the magnetic orders. In our tests, r²SCAN's volumes for metals with moments on plutonium ran from 6% too small to 10% too large.", "The moments on plutonium are the spins alone, without the orbital moment, which opposes the spin and is usually as large or larger. The real moments on plutonium, and their order, may be quite different, and in many such metals they vanish. With five 5f electrons plutonium's real moment is about 1 μB at most, and with six it is zero, so a larger spin here doesn't mean a larger real moment.", "r²SCAN+rVV10 can give a metal moments that are too large, or that the real one lacks, and can choose the wrong order."], "caution": "Some of these results are doubtful; see the notes after them.", "values": {"magnetic_order": "ferromagnetic", "kind_of_order_is_decided_in_this_method": false, "net_moment_μB_per_formula_unit": 16.0, "magnetisation_T": 0.37, "site_moments_μB": {"Pu": 5.14, "Hf": 0.11, "Te1": -0.07, "Te2": -0.05}, "spin_polarisation_at_fermi_level_percent": 100, "whole_band_gap_of_the_insulating_spin_eV": 1.66, "with_spin_orbit": {"sizes_of_spin_moments_μB": {"Pu": 4.93, "Hf": 0.17}, "net_spin_moment_μB_per_formula_unit": 15.56}, "without_it_on_the_same_k_points": {"sizes_of_spin_moments_μB": {"Pu": 5.13, "Hf": 0.11}, "net_spin_moment_μB_per_formula_unit": 16.0}, "list_of_orders": [{"order": "parallel spins", "energy_meV_per_magnetic_atom": 0}, {"order": "spins opposed in none of the Pu–Pu pairs at 4.44 Å and all at 7.81 Å", "energy_meV_per_magnetic_atom": 7.9}, {"order": "spins opposed in 1/3 of the Pu–Pu pairs at 4.44 Å and 1/3 at 7.81 Å", "energy_meV_per_magnetic_atom": 16.8}, {"order": "spins opposed in 1/3 of the Pu–Pu pairs at 4.44 Å and 1/6 at 7.81 Å", "energy_meV_per_magnetic_atom": 26}]}, "structure": {"cell": {"a": 8.873, "c": 22.134}, "sites": [["Na", "3a", 0, 0, 0], ["Na", "9e", 0.5, 0, 0], ["Pu", "9d", 0.5, 0, 0.5], ["Hf", "3b", 0, 0, 0.5], ["Te", "6c", 0, 0, 0.2486], ["Te", "18h", 0.1555, 0.8445, 0.5771]], "relaxed_in": "r²SCAN+rVV10", "starting_structure": "a calculated one from the Alexandria database"}, "ground_state": {"method": "r²SCAN+rVV10", "program": "dft", "energy_above_hull_meV_per_atom": 6}, "notes_on_the_results": {"notes": ["By their coarse meshes of k-points, the list's energies can be several meV off.", "The magnetic order is undecided, since the lowest states are too close to rank with confidence. One of them has opposed spins and no net moment, and the values are for another.", "This is the lowest state found from six collinear starts. The list's distances and energies, per Pu, are from rougher runs with fewer k-points, on the structure relaxed from parallel spins. With the full k-points, and relaxed only where that promised a gain, the best other state lies 0.8 meV per Pu higher. The list leaves out further states, from +33 up.", "The ground state's Fermi level lies about 0.1 eV above a gap of about 0.4 eV, with 1 electron between them for every 16 atoms. It is a half-metal, with its gap in the minority spin. DFT can miss strong correlation in the 5f bands of plutonium, so the real states at the Fermi level may be quite different.", "Spin–orbit coupling takes the ground state's density of states at the Fermi level from 0.53 to 0.90 per eV per atom. So large a change may come from a sharp peak, and is then unreliable."]}}